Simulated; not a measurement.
{"formula": "Fe2PtO", "space_group": "C2", "property": "relaxed structure and formation energy", "method": {"name": "r²SCAN", "program": "our DFT code", "known_error": "On magnetic metals in our tests, it missed measured formation enthalpies by 0.08 eV per atom and volumes by 2% on average. Its competing phases and elements may have used any of our builds. Put on one zero, their energies agreed within 0.13 meV per atom in nine of ten, but about one magnetic run in fifty ended in another state."}, "notes": ["A learned potential took the relaxation's first steps, and DFT finished it. No distortion of lower symmetry was looked for, except any that an order of spins or orbitals brings, so the crystal may be unstable against one.", "The values with spin–orbit coupling rest on a further run, with no atom moved and the spins started along c. All the others leave it out. In our tests on six compounds, our DFT code and VASP differed by 0.01 eV per atom on average in the coupling's effect on the formation energy.", "The hull is built from a list of measured and predicted phases of these elements, in the same method. Most of those were relaxed by a learned potential and then loosely by DFT, which in a few left the potential's cell as it was.", "In our tests the cohesive energies of 22 transition metals missed by 0.4 eV per atom on average, and a compound carries its elements' errors in proportion.", "The states at the Fermi level are averaged over about 0.1 eV.", "A label such as Fe1 counts that element's sites, in the structure's order.", "The formation energy is relative to ferromagnetic bcc Fe, fcc Pt and O₂ molecules.", "Our list of phases has no other structure of this formula, so none was compared.", "r²SCAN can give a metal moments that are too large, or that the real one lacks, and can choose the wrong order."], "structure": {"cell": {"a": 7.548, "b": 6.978, "c": 5.186, "beta": 127.19}, "sites": [["Fe", "4c", 0.1455, 0, 0.4584], ["Fe", "4c", 0.2275, 0.3484, 0.9194], ["Pt", "2a", 0, 0.5754, 0], ["Pt", "2b", 0, 0.6683, 0.5], ["O", "2a", 0, 0.988, 0], ["O", "2b", 0, 0.224, 0.5]], "relaxed_in": "r²SCAN", "before_relaxation": {"source": "a calculated one from the Alexandria database", "space_group": "I-42d", "cell": {"a": 5.95, "c": 6.93}, "sites": [["Fe", "8d", 0.3311, 0.25, 0.125], ["Pt", "4a", 0, 0, 0], ["O", "4b", 0, 0, 0.5]]}}, "values": {"formation_energy_eV_per_atom": -0.513, "energy_above_hull_meV_per_atom": 380, "cohesive_energy_eV_per_atom": 4.98, "band_gap_eV": 0.0, "states_at_fermi_level_per_eV_per_atom": 0.3, "unenhanced_sommerfeld_coefficient_mJ_per_K2_per_mol_of_atoms": 0.71, "density_g_per_cm3": 9.85, "volume_Å3_per_atom": 13.6, "magnetic_order": "ferromagnetic", "kind_of_order_is_decided_in_this_method": true, "net_moment_μB_per_formula_unit": 7.72, "formation_energy_with_spin_orbit_eV_per_atom": -0.501, "band_gap_with_spin_orbit_eV": 0.0, "states_at_fermi_level_with_spin_orbit_per_eV_per_atom": 0.31, "dimensions_of_bonding": 3, "is_polar": true, "nearest_neighbours_Å": {"Fe–O": 1.93, "Fe–Pt": 2.5}, "neighbours": {"Fe1": "2 O at 1.93 and 2.00 Å (103° apart), 4 Fe (1 at 2.48 and 3 at 2.85 to 2.95 Å) and 3 Pt (1 at 2.50, 1 at 2.63 and 1 at 2.81 Å)", "Fe2": "2 O at 1.98 and 2.08 Å (121° apart), 4 Pt at 2.55 to 2.85 Å and 3 Fe (1 at 2.85, 1 at 2.87 and 1 at 2.95 Å)", "Pt1": "6 Fe (2 at 2.50, 2 at 2.55 and 2 at 2.65 Å), 2 Pt at 2.67 Å and 1 O at 2.88 Å [2 more O at 3.20 Å]", "Pt2": "8 Fe at 2.63 to 2.85 Å and 2 Pt at 2.67 Å", "O1": "4 Fe (2 at 1.93 and 2 at 2.08 Å) and 1 Pt at 2.88 Å", "O2": "4 Fe (2 at 1.98 and 2 at 2.00 Å)"}, "lowest_mixture_of_other_formulas": [{"formula": "Fe3O4", "space_group": "Fd-3m", "share_of_atoms": 0.438, "formation_energy_eV_per_atom": -1.639, "structure_is_from": "the Materials Project"}, {"formula": "FePt", "space_group": "P4/mmm", "share_of_atoms": 0.438, "formation_energy_eV_per_atom": -0.341, "structure_is_from": "the Materials Project"}, {"formula": "Fe3Pt", "space_group": "Pm-3n", "share_of_atoms": 0.125, "formation_energy_eV_per_atom": -0.207, "structure_is_from": "Alexandria"}], "energy_above_that_mixture_meV_per_atom": 380}, "notes_on_the_results": {"notes": ["The crystal's relaxation began in space group I-42d with 8 atoms in the primitive cell, and didn't keep that symmetry.", "The Fe₃Pt in the mixture lies 52 meV per atom below a measured form, which is in space group Pm-3m (COD 1523353).", "Its electrons could fill whole bands, but these overlap the next by at least 1.53 eV."]}, "run_times": {"relaxation_and_ground_state": ["The learned potential PET-OMat, first guess at the structure, which DFT may not use (8 atoms): 9 s on 4 vCPUs (AMD EPYC).", "Our DFT code, r²SCAN single point, 9 runs (8 atoms): from 9 s (384 k-points, light settings) to 34 s (720 k-points, spin-polarised) on 4 vCPUs (AMD EPYC), summing to 3.0 min.", "Our DFT code, r²SCAN single point, 21 runs (spin-polarised): from 13 s (8 atoms, 384 k-points, light settings) to 61 s (16 atoms, 405 k-points) on 16 vCPUs (AMD EPYC), summing to 10 min.", "Our DFT code, r²SCAN relaxation, 12 runs (spin-polarised): from 12 s (8 atoms, 7×7×7 k-mesh, 6 steps) to 2.8 min (16 atoms, 192 k-points, 19 steps) on 16 vCPUs (AMD EPYC), summing to 12 min.", "Our DFT code, r²SCAN single point with band energies (8 atoms, 800 k-points, bands at 538 k-points, spin-polarised): 45 s on 16 vCPUs (AMD EPYC).", "Our DFT code, r²SCAN single point with density of states (8 atoms, 180 k-points, 1,440-point k-mesh for the density of states, spin-polarised): 28 s on 16 vCPUs (AMD EPYC).", "Our DFT code, r²SCAN+SOC single point with density of states (8 atoms, 180 k-points, 1,440-point k-mesh for the density of states): 96 s on 16 vCPUs (AMD EPYC).", "Together these used 6.9 vCPU-hours."]}}